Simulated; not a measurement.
{"formula": "Zn2TaN3", "space_group": "Cmc2_1", "property": "self-trapping of a carrier as a small polaron", "of": {"carrier": "hole"}, "method": {"name": "r²SCAN supercell at one k-point, searched from several distortions in PBEsol, with the carrier's self-interaction avoided by taking its energy from an orbital of the distorted, neutral cell and its forces from a run with a twentieth of it", "program": "VASP 6.6.1, with our DFT code for the permittivities", "known_error": "In 34 cases in oxides and halides, of which only three were free holes, it agreed with measurement on whether a carrier traps itself."}, "notes": ["A starting distortion around a single atom was calculated for N and Zn, and for no other element. The valence-band top is mixed with Zn's 3d levels, which r²SCAN puts too high. That favours a free hole, so a hole that would trap itself may have been missed.", "The values leave out spin–orbit coupling.", "The remaining notes are on the crystal's structure and ground state.", "The gap in r²SCAN is typically 20 to 30% too narrow, by our tests."], "values": {"trapping_energy_eV": 0.0}, "structure": {"cell": {"a": 9.798, "b": 5.733, "c": 5.376}, "sites": [["Zn", "8b", 0.1721, 0.1616, 0], ["Ta", "4a", 0, 0.3298, 0.4902], ["N", "4a", 0, 0.3462, 0.8588], ["N", "8b", 0.1596, 0.1699, 0.3776]], "relaxed_in": "r²SCAN", "starting_structure": "a calculated one from the Materials Project"}, "ground_state": {"method": "r²SCAN", "program": "our DFT code", "energy_above_hull_meV_per_atom": 0, "magnetic_order": "none"}, "notes_on_the_results": {"notes": ["The supercell has 72 atoms, and its images lie 9.8 Å apart. In that cell, at one mean-value k-point, away from Γ, VASP relaxed three starting distortions with PBEsol, in which none bound the hole, and then the likeliest of them with r²SCAN. In r²SCAN, at that k-point, the undistorted cell's highest filled orbital is 61% on N, 31% on Zn and 7% on Ta, counting only what lies within spheres about the atoms.", "No self-trapped hole was found. From the likeliest starting structure it spread too far to count as localised in both functionals, even when the forces that it exerts on the atoms were artificially increased. So the trapping energy is given as 0. A large polaron, wider than the cell, isn't ruled out."]}, "run_times": {"this_property": ["Our DFT code, r²SCAN single point (12 atoms, 72 k-points): 10 s on 4 vCPUs (AMD EPYC).", "Our DFT code, r²SCAN DFPT Γ-point phonons, permittivity and Born charges with their ground state (12 atoms, 90 k-points, further k-points of its own for the field's response): 39 s on 16 vCPUs (Intel Xeon).", "pydefect, finite-size charge corrections, 2 runs: 3 s each on 4 vCPUs (AMD EPYC)."]}}